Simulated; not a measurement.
{"formula": "Mg5TeSe4", "space_group": "I-4m2", "property": "surface energy and band edges", "of": {"face": "(1 1 10)", "termination": "Mg5TeSe4, with Mg5TeSe4 at 2.13 Å beneath it as cut"}, "method": {"name": "r²SCAN+rVV10 on a slab, with HSE06 for the band edges that are marked so", "program": "dft", "known_error": "In our tests on ten faces, ionisation energies were on average 0.4 eV off in HSE06 and 0.8 in r²SCAN, and up to 1.1 and 1.7 too low (MgO), and seven faces' affinities 0.3 and 0.4 eV off on average, and up to 0.9 and 1.2; the surface energy is untested."}, "notes": ["The cut breaks 6.2 Mg–Se (2.58 Å) and 1.6 Mg–Te (2.75 Å) bonds per nm², for the two new faces together.", "The slab is bare and stoichiometric. A learned potential (PET-OMat) chose its cut and starting positions, from which r²SCAN+rVV10 relaxed it, with its middle held. A reconstruction may have been missed.", "The values leave out spin–orbit coupling.", "The remaining notes are on the crystal's structure and ground state.", "The gap in r²SCAN+rVV10 is typically 20 to 30% too narrow, by our tests."], "structure": {"cell": {"a": 4.274, "c": 29.988}, "sites": [["Mg", "2a", 0, 0, 0], ["Mg", "4e", 0, 0, 0.1925], ["Mg", "4e", 0, 0, 0.4041], ["Te", "2c", 0, 0.5, 0.25], ["Se", "4f", 0, 0.5, 0.048], ["Se", "4f", 0, 0.5, 0.6441]], "relaxed_in": "r²SCAN+rVV10", "starting_structure": "a calculated one, made by putting other elements into a structure from the Materials Project or the Crystallography Open Database and relaxing it with the learned potential PET-OMat", "slab": {"atoms": 80, "thickness_A": 17.0, "surface_cell": {"a": 6.04, "b": 21.29, "gamma": 90.0}}}, "values": {"surface_energy_J_per_m2": 0.58, "ionisation_energy_eV": 5.87, "electron_affinity_eV": 3.37, "ionisation_energy_hse06_eV": 6.12, "electron_affinity_hse06_eV": 3.32, "gap_at_face_eV": 2.49, "tensile_surface_stress_averaged_over_directions_N_per_m": 0.1, "outer_atoms_move_out_from_slab_middle_A": {"Mg": {"least": -0.48, "greatest": -0.33}, "Se": 0.09, "Te": 0.33}}, "ground_state": {"method": "r²SCAN+rVV10", "program": "dft", "energy_above_hull_meV_per_atom": 30, "magnetic_order": "none"}, "run_times": {"this_property": ["The learned potential PET-OMat, first guess at the structure, which DFT may not use (10 atoms): 9 s on 4 vCPUs (AMD EPYC).", "The learned potential PET-OMat, screening and relaxations of candidate slabs, 4 runs (at most 128 atoms): from 38 s (1 face) to 7.7 min (14 faces) on 16 vCPUs (AMD EPYC), summing to 11 min.", "r²SCAN+rVV10 relaxation in a fixed cell, 2 runs (50 atoms, cell with vacuum, 4 steps): 1.7 min (4 k-points) and 2.1 min (3 k-points) on 4 vCPUs (Intel Xeon 6975P-C).", "r²SCAN+rVV10 single point, 4 runs: from 16 s (10 atoms, 48 k-points) to 81 s (50 atoms, 5 k-points, cell with vacuum) on 4 vCPUs, summing to 3.1 min.", "r²SCAN+rVV10 relaxation in a fixed cell, 6 runs (cell with vacuum): from 12 s (20 atoms, 9 k-points, 5 steps) to 78 s (80 atoms, 4 k-points, 5 steps) on 16 vCPUs (AMD EPYC), summing to 3.6 min.", "r²SCAN+rVV10 single point, 15 runs: from 13 s (20 atoms, 16 k-points, cell with vacuum) to 3.0 min (50 atoms, 52 k-points, cell with vacuum) on 16 vCPUs (AMD EPYC), summing to 14 min.", "r²SCAN+rVV10 single point, 5 runs: from 15 s (20 atoms, 4 k-points, cell with vacuum) to 40 s (20 atoms, 16 k-points, cell with vacuum) on 4 vCPUs (AMD EPYC), summing to 1.9 min.", "r²SCAN+rVV10 single point with band energies, 4 runs (cell with vacuum): from 46 s (40 atoms, 16 k-points, bands at 20 k-points) to 3.2 min (80 atoms, 5 k-points, bands at 15 k-points) on 16 vCPUs (AMD EPYC), summing to 6.8 min.", "r²SCAN+rVV10 single point with band energies, 2 runs (10 atoms, bands at 1 k-point): 7 s (25 k-points) and 10 s (49 k-points) on 4 vCPUs (AMD EPYC).", "HSE06 single point with band energies (10 atoms, 49 k-points, bands at 3 k-points): 36 s on 16 vCPUs (AMD EPYC).", "HSE06 single point, 4 runs (cell with vacuum): from 20 s (20 atoms, 4 k-points) to 2.4 min (50 atoms, 3 k-points) on 16 vCPUs (AMD EPYC), summing to 4.5 min.", "Together these used 11 vCPU-hours.", "These runs were for 6 cuts of its faces together."]}}